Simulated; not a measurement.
{"formula": "As4S3", "space_group": "Pnma", "property": "the elastic constants, and the bulk, shear and Young's moduli", "method": {"name": "small strains, starting from the crystal as relaxed in RPBE", "program": "our DFT code", "run_in": "RPBE", "as_run": ["Our DFT code strained the relaxed crystal, in RPBE."], "by_quantity": ["elastic constant C₁₁, elastic constant C₁₂, elastic constant C₁₃, elastic constant C₃₃, elastic constant C₄₄, elastic constant C₆₆: RPBE; from a calculation that gave no moduli"], "in_general": "The cell is strained slightly along each independent direction, its atoms are relaxed, and the elastic constants are read from the stresses, in the ground state's own method and magnetic order. The moduli are Hill's means for a dense polycrystal at 0 K. They say how a perfect crystal gives at first, and nothing of when it yields or breaks. Our DFT code, VASP or ABINIT gives the forces and stresses, and our own scripts fit the constants to them. Outside our DFT code they also relax the atoms, and they correct VASP's stress for its cutoff.", "caveats": ["Another known form has the same space group, so a measurement may be of that."]}, "notes": ["Our DFT code strained the relaxed crystal, in RPBE."], "caution": "Some of these results are doubtful; see the notes after them.", "values": {"bulk_modulus_in_GPa": null, "shear_modulus_in_GPa": null, "Young's_modulus_in_GPa": null}, "structure": {"cell": {"a": 11.105, "b": 11.091, "c": 11.707}, "sites": [["As", "4c", -0.0345, 0.25, 0.0392], ["As", "4c", 0.1568, 0.25, 0.5512], ["As", "8d", 0.1639, 0.6359, 0.8199], ["S", "4c", 0.3495, 0.25, 0.617], ["S", "8d", 0.1728, 0.0949, 0.425]], "relaxed_in": "RPBE", "starting_structure": "a measured one from the Crystallography Open Database"}, "notes_on_the_results": {"notes": ["Elastic constants in GPa (atoms relaxed under strains of about 1%, x along a and y in the plane of a and b): C₁₁ = 0.8, C₁₂ = 0.4, C₁₃ = 0.5, C₂₂ = 0.7, C₂₃ = 0.5, C₃₃ = 0.7, C₄₄ = 0.3, C₅₅ = 0.3, C₆₆ = 0.2.", "Hill's mean would give a bulk modulus of 0.5 GPa and a shear modulus of 0.2 GPa. Those may be far off, and don't count as results, since the strain ε₆ costs too little to tell whether the crystal is mechanically stable."], "on_the_method": {"caveats": ["Its layers, chains or molecules are all but unbound in this functional, so its volume probably depends on where the relaxation stopped."]}}, "run_times": {"this_calculation": ["Our DFT code, RPBE relaxation in a fixed cell for the elastic constants, 7 runs (28 atoms, 3×3×3 k-mesh): from 9 s (1 step) to 95 s (8 steps) on 16 vCPUs, summing to 6.9 min."]}}